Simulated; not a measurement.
{"formula": "Sr2CoMoO6", "space_group": "P2_1/c", "property": "magnetic ground state among collinear orders", "method": {"name": "r²SCAN+U (U = 2.3 eV on Co and 2.7 eV on Mo)", "program": "dft", "known_error": "On oxides and halides with a U in our tests, it told rightly whether a magnet has a net moment or is an antiferromagnet in 158 of 184, missed measured ordered moments by 0.3 μB on average, and gave an order to 10 of 11 that really have none. Its competing phases and elements may have used any of our builds. Put on one zero, their energies agreed within 0.13 meV per atom in nine of ten, but about one magnetic run in fifty ended in another state."}, "notes": ["The moments are spins alone, and a site's is that within a sphere whose radius is about 0.4 of its atom's shortest bond.", "A label such as O2 counts that element's sites, in the structure's order.", "In our tests on oxides, the gap in r²SCAN with a U missed measured ones by 0.5 eV on average, and was about as often too wide as too narrow."], "caution": "Some of these results are doubtful; see the notes after them.", "structure": {"cell": {"a": 5.606, "b": 5.596, "c": 9.7, "beta": 125.42}, "sites": [["Sr", "4e", 0.247, 0.0193, 0.7499], ["Co", "2a", 0, 0, 0], ["Mo", "2d", 0.5, 0, 0.5], ["O", "4e", 0.2125, 0.2175, 0.4742], ["O", "4e", 0.2574, 0.7367, 0.4725], ["O", "4e", 0.3115, 0.007, 0.2604]], "relaxed_in": "r²SCAN+U (U = 2.3 eV on Co and 2.7 eV on Mo)", "starting_structure": "a calculated one from the Alexandria database"}, "values": {"magnetic_order": "antiferromagnetic", "kind_of_order_is_decided_in_this_method": true, "net_moment_μB_per_formula_unit": 0.0, "site_moments_μB": {"Co": [2.61, -2.61], "O2": [0.03, -0.03]}, "list_of_orders": [{"order": "the ground state's order (spins opposed in half of the Co–Co pairs at 5.60 Å)", "energy_meV_per_magnetic_atom": -11.9}, {"order": "spins opposed in 1/3 of the Co–Co pairs at 5.60 Å", "energy_meV_per_magnetic_atom": -4.3}, {"order": "spins opposed in 2/3 of the Co–Co pairs at 5.60 Å", "energy_meV_per_magnetic_atom": -1.3}, {"order": "parallel spins", "energy_meV_per_magnetic_atom": 0}]}, "ground_state": {"method": "r²SCAN+U", "program": "dft", "energy_above_hull_meV_per_atom": 0}, "notes_on_the_results": {"notes": ["By their coarse meshes of k-points, the list's energies can be several meV off.", "Spins are opposed in half of the Co–Co pairs at 5.60 Å and in all at 7.90 Å. The spins form alternating (1 0 −2) layers, 4.6 Å apart.", "This is the lowest state found from nine collinear starts. The list's distances and energies, per Co, are from rougher runs with fewer k-points, on the structure relaxed from parallel spins. With the full k-points, and relaxed only where that promised a gain, this state lies 11.8 meV per Co below parallel spins. Relaxing this order promised next to no gain, so its structure is the one to which the parallel start relaxed. The list leaves out the state without moments, which lies at +1932.", "The electrons with a U may settle in several states, and this is the lowest that a search found in this cell."]}}